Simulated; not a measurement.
{"formula": "Cs2Ca(SeO3)2", "space_group": "R-3m", "property": "Bader charges", "method": {"name": "r²SCAN, with Bader's analysis of the density", "program": "our DFT code", "known_error": "In our tests on over 100 crystals, our DFT code's and VASP's mean charges of an element differed by 0.01 e in the median, and by about 0.3 e at most, in perchlorates, where our DFT code's match a calculation with all the electrons."}, "notes": ["A Bader charge is not an oxidation state: in a salt it's usually smaller, and in an alloy it also counts how the atoms share the space.", "Our own script averages the atoms' charges, and gives any maximum of the density on a bond between two like atoms of a non-metal or metalloid to those atoms.", "The remaining notes are on the crystal's structure and ground state.", "The gap in r²SCAN is typically 20 to 30% too narrow, by our tests."], "values": {"mean_charges_e": {"Cs": 0.87, "Ca": 1.64, "Se": 1.96, "O": -1.22}, "mean_basin_volumes_Å3": {"Cs": 32.6, "Ca": 12.1, "Se": 15.6, "O": 17.1}}, "structure": {"cell": {"a": 5.919, "c": 20.984}, "sites": [["Cs", "6c", 0, 0, 0.1994], ["Ca", "3a", 0, 0, 0], ["Se", "6c", 0, 0, 0.3707], ["O", "18h", 0.1512, 0.8488, 0.5959]], "relaxed_in": "r²SCAN", "starting_structure": "a calculated one, made by putting other elements into a structure from the Materials Project or the Crystallography Open Database and relaxing it with the learned potential PET-OMat"}, "ground_state": {"method": "r²SCAN", "program": "our DFT code", "energy_above_hull_meV_per_atom": 0, "magnetic_order": "none"}, "run_times": {"this_property": ["Our DFT code, r²SCAN single point with Bader charges (11 atoms, 196 k-points): 21 s on 4 vCPUs (Intel Xeon)."]}}